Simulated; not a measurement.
{"formula": "Sr2Pt4P3", "space_group": "I-4m2", "property": "plasma frequency and Fermi velocity", "method": {"name": "r²SCAN", "program": "The DFT code and BoltzTraP2 26.3.1", "known_error": "In our tests on 28 metals, its plasma frequencies missed the measured ones by 13% in the median and were mostly too high, most of all in the magnets Fe and FeSn, at 1.7 and 2.6 times the measured."}, "notes": ["BoltzTraP2 interpolated the bands from 918 irreducible k-points. The sums over the Fermi surface are at 300 K, without spin–orbit coupling. The plasma frequency is Drude's, unscreened. All electrons are taken to have one mean free path λ, which isn't calculated. Correlations that make electrons heavier are left out."], "structure": {"cell": {"a": 4.202, "c": 19.22}, "sites": [["Sr", "4e", 0, 0, 0.129], ["Pt", "4e", 0, 0, 0.3056], ["Pt", "4f", 0, 0.5, 0.4998], ["P", "2c", 0, 0.5, 0.25], ["P", "4e", 0, 0, 0.4275]], "relaxed_in": "r²SCAN", "starting_structure": "a calculated one, made by putting other elements into a structure from the Materials Project or the Crystallography Open Database and relaxing it with the learned potential PET-OMat"}, "values": {"plasma_frequency_eV": 2.97, "rms_fermi_velocity_1e5_m_per_s": 3.33, "resistivity_times_mean_free_path_1e-16_ohm_m2": 22.2, "lowest_plasma_frequency_eV": 1.7, "highest_plasma_frequency_eV": 3.43, "resistivity_times_mean_free_path_along_best_axis_1e-16_ohm_m2": 16.7, "resistivity_times_mean_free_path_along_worst_axis_1e-16_ohm_m2": 66.2}, "ground_state": {"method": "r²SCAN", "program": "dft", "energy_above_hull_meV_per_atom": 12, "magnetic_order": "none"}, "notes_on_the_results": {"notes": ["The plasma frequency is 3.43 eV in the ab plane and 1.70 along c, with a root mean square of 2.97. On their own k-mesh, these sums have 0.57 states per eV and atom at the Fermi level.", "The resistivity times λ is 16.7 × 10⁻¹⁶ Ω m² in the ab plane and 66.2 along c, with a harmonic mean of 22.2."]}, "run_times": {"this_property": ["r²SCAN single point with band energies (9 atoms, 256 k-points, bands at 60 k-points): 24 s on 4 vCPUs (AMD EPYC).", "r²SCAN single point with band energies, 6 runs (9 atoms, 256 k-points): from 15 s (bands at 157 k-points) to 45 s (bands at 918 k-points) on 16 vCPUs (AMD EPYC), summing to 2.5 min.", "BoltzTraP2, band interpolation and Boltzmann transport, 4 runs (9 atoms, 6 bands): from 3 s (60 irreducible k-points) to 8 s (918 irreducible k-points) on 4 vCPUs (AMD EPYC), summing to 19 s.", "Together these used 43 vCPU-minutes."]}}